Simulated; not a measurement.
{"formula": "Ta2Sb2S7", "space_group": "Imm2", "property": "point defect", "of": {"defect": "Se on S's site", "site": ["S", "4d", 0, 0.3072, 0.1767]}, "method": {"name": "r²SCAN+rVV10 supercell at one k-point, searched from several starting structures in PBEsol, corrected for its size, and set against HSE06's band edges", "program": "VASP 6.6.1, with our DFT code for the band edges and the permittivity, and pydefect 0.10.1 for the correction"}, "notes": ["Charges from +2 to −2 were calculated, in a supercell of 55 atoms whose images lie 12.2 Å apart. There, at one mean-value k-point, away from Γ, VASP relaxed 17 defect structures with PBEsol, and then, with r²SCAN+rVV10, the best at each charge that the defect held. A relaxation stops, often at its first step in the second functional, once it is predicted to gain under 4 meV more in the first or 8 meV in the second, and that gain is counted. One that runs out of steps may have up to 50 meV left. The size correction (after Kumagai and Oba) uses a static permittivity of 10 to 81 by axis. Of three sites it is on the one that is lowest at a charge of 0, by 0.12 and 0.24 eV in PBEsol. Its other charges were started only there, and on another site its levels may differ. Of the four sites that S has, only three were calculated."], "caution": "Some of these results are doubtful; see the notes after them.", "structure": {"cell": {"a": 3.467, "b": 13.276, "c": 12.176}, "sites": [["Ta", "2a", 0, 0, 0], ["Ta", "2b", 0, 0.5, 0.2583], ["Sb", "4d", 0, 0.2009, 0.5314], ["S", "2a", 0, 0, 0.6011], ["S", "4d", 0, 0.1147, 0.8477], ["S", "4d", 0, 0.3072, 0.1767], ["S", "4d", 0, 0.3909, 0.5844]], "relaxed_in": "r²SCAN+rVV10", "starting_structure": "a calculated one from the Alexandria database"}, "values": {"host_band_gap_eV": 0.65, "stable_charges": [0], "transition_levels": [], "formation_energy_with_fermi_level_at_valence_band_top_eV": {"+2": 0.43, "+1": 0.24, "0": 0.15}, "formation_energy_with_fermi_level_in_mid_gap_eV": 0.15, "growth_for_these_energies": {"favours_the_defect": "most", "chemical_potentials_from_elements_at_0_K_eV": {"Se": -0.18, "S": -0.23}, "in_equilibrium_with": ["the phases into which the crystal would decompose, in its place", "solid Sb₂S₃ from the Materials Project", "solid Sb₂Se₃ from the Materials Project"]}}, "ground_state": {"method": "r²SCAN+rVV10", "program": "our DFT code", "energy_above_hull_meV_per_atom": 108, "magnetic_order": "none"}, "notes_on_the_results": {"notes": ["Aligned by the mean electrostatic potential, HSE06's valence-band top lies 0.13 eV below r²SCAN+rVV10's, and its conduction-band bottom 0.16 eV above r²SCAN+rVV10's, whose gap is 0.36 eV with the supercell's settings. These values leave out spin–orbit coupling, which narrows the ground state's gap by 0.02 eV. Unless it is said below, a deep level stays put while those edges move, so its depth changes by that edge's shift.", "The defect is neutral at every Fermi level, with no level in the gap. No positive state was found to be stable in the gap (though the crossing (+1/0) lies only 0.09 eV inside the valence band).", "At a charge of 0, it has 2 Sb at 2.60 Å, 1 Ta at 2.81 Å and 2 S at 2.90 Å, where S had 2 Sb at 2.48 Å, 1 Ta at 2.75 Å and 2 S at 2.90 Å.", "These energies put the crystal 108 meV per atom above its competing phases of other formulas, so it is taken as level with them, which narrows the chemical potentials' range or fixes them.", "No growth is in equilibrium with so unstable a crystal. Its own atoms' chemical potentials are on average 0.11 eV higher than those that are used, and one element's may be many times that, which would shift the formation energies, but not the levels.", "At a charge of +2 and +1, where it isn't stable, the last carriers may be the band's own, which only so small a cell holds near the defect. An electron that might trap itself beside it wasn't sought. Only the nearest neighbours are listed, so longer bonds may be left out.", "The remaining notes are on the crystal's structure and ground state.", "In r²SCAN+rVV10, a gap as narrow as this crystal's is often half the real one, or less."], "on_the_method": {"known_error": "This sort of defect wasn't checked systematically, but donors' levels deeper than 0.1 eV were 0.4 eV from measured ones on average, and anion vacancies' 0.6 eV; formation energies were 0.5 eV off for Schottky and Frenkel pairs, nearly all in halides, and a like calculation of neutral oxygen vacancies was 0.8 eV off."}}, "run_times": {"this_property": ["Our DFT code, r²SCAN single point, 2 runs (11 atoms): 8 s (48 k-points) and 16 s (135 k-points) on 4 vCPUs (AMD EPYC).", "Our DFT code, r²SCAN single point with band energies (11 atoms, 81 k-points, bands at 102 k-points): 15 s on 16 vCPUs (AMD EPYC).", "Our DFT code, r²SCAN single point with band energies, 2 runs (11 atoms, 81 k-points): 17 s (bands at 4 k-points) and 24 s (bands at 41 k-points) on 4 vCPUs.", "Our DFT code, HSE06 single point with band energies (11 atoms, 81 k-points, bands at 7 k-points): 3.1 min on 16 vCPUs (Intel Xeon).", "Our DFT code, HSE06 single point (11 atoms, 81 k-points): 1.7 min on 16 vCPUs (Intel Xeon).", "Our DFT code, r²SCAN DFPT Γ-point phonons, permittivity and Born charges with their ground state (11 atoms, 135 k-points, further k-points of its own for the field's response): 3.1 min on 16 vCPUs (Intel Xeon).", "Our DFT code, r²SCAN DFPT Γ-point phonons with their ground state (11 atoms, 640 k-points): 7.6 min on 16 vCPUs (Intel Xeon).", "pydefect, finite-size charge corrections, 14 runs: 2 to 3 s each on 4 vCPUs (AMD EPYC), summing to 36 s.", "Its runs, timed or not, include those on the perfect crystal, and any on an element, but not those behind its hull of competing phases."]}}